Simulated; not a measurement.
{"formula": "CaRuO3", "space_group": "P6_322", "property": "Bader charges", "method": {"name": "r²SCAN, with Bader's analysis of the density", "program": "our DFT code", "known_error": "In our tests on over 100 crystals, our DFT code's and VASP's mean charges of an element differed by 0.01 e in the median, and by about 0.3 e at most, in perchlorates, where our DFT code's match a calculation with all the electrons."}, "notes": ["A Bader charge is not an oxidation state: in a salt it's usually smaller, and in an alloy it also counts how the atoms share the space.", "Our own script averages the atoms' charges, and gives any maximum of the density on a bond between two like atoms of a non-metal or metalloid to those atoms.", "Electrons between the atoms, as in an electride, count as an atom's unless the density has a maximum there.", "The remaining notes are on the crystal's structure and ground state.", "Without a U, r²SCAN can turn an insulating oxide or halide with moments into a metal.", "r²SCAN can give a metal moments that are too large, or that the real one lacks, and can choose the wrong order."], "caution": "The crystal's structure or ground state is in some doubt; see the notes after the results.", "values": {"mean_charges_e": {"Ca": 1.63, "Ru": 1.7, "O": -1.11}, "mean_basin_volumes_Å3": {"Ca": 12.1, "Ru": 10.9, "O": 14.6}}, "structure": {"cell": {"a": 5.505, "c": 5.085}, "sites": [["Ca", "2c", "1/3", "2/3", 0.25], ["Ru", "2b", 0, 0, 0.25], ["O", "6g", 0.7191, 0, 0]], "relaxed_in": "r²SCAN", "starting_structure": "a calculated one from the Open Quantum Materials Database"}, "ground_state": {"method": "r²SCAN", "program": "our DFT code", "energy_above_hull_meV_per_atom": 66, "magnetic_order": "antiferromagnetic", "kind_of_order_is_decided_in_this_method": false}, "notes_on_the_results": {"notes": ["The remaining notes are on the crystal's structure and ground state.", "The crystal lies 66 meV per atom above another structure of this formula, a measured one (COD 1533864) in space group Pnma.", "The magnetic order is undecided, since the lowest states are too close to rank with confidence.", "The ground state leaves out spin–orbit coupling, which is strong on Ru, and can change or remove the moments, and with them the order and any gap."]}, "run_times": {"this_property": ["Our DFT code, r²SCAN single point with Bader charges (20 atoms, 500 k-points, spin-polarised): 91 s on 16 vCPUs (AMD EPYC)."]}}